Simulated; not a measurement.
{"formula": "CsYCr2O8", "space_group": "P-3m1", "property": "spin–orbit splittings at the band edges", "method": {"name": "r²SCAN with spin–orbit coupling", "program": "dft", "known_error": "In our tests on 11 semiconductors with no atom heavier than tellurium, r²SCAN's split-off energies were typically 5% under the measured ones (in Carrier and Wei, arXiv:cond-mat/0403409), while its gaps are usually too narrow, and its spin splittings have had only one test against measurement (Sakano et al., arXiv:1205.3005)."}, "notes": ["The bands, and so the gap, were made self-consistent with spin–orbit coupling, with no atom moved.", "The crystal has an inversion, which with time reversal keeps every level twofold, so no band's spins are split.", "The remaining notes are on the crystal's structure and ground state.", "In a chromate or an alkali metal's vanadate, the gap in r²SCAN can be too wide, as four were by 15 to 23% in our tests."], "values": {"r²SCAN_gap_without_the_coupling_eV": 2.92, "r²SCAN_gap_with_the_coupling_eV": 2.91, "valence_top_at": "Γ", "conduction_bottom_at": "Γ", "valence_spin_splitting_meV": 0, "valence_spin_splitting_coefficient_α_eV_Å": 0, "conduction_spin_splitting_meV": 0, "conduction_spin_splitting_coefficient_α_eV_Å": 0}, "structure": {"cell": {"a": 5.756, "c": 8.248}, "sites": [["Cs", "1a", 0, 0, 0], ["Y", "1b", 0, 0, 0.5], ["Cr", "2d", "1/3", "2/3", 0.2674], ["O", "2d", "1/3", "2/3", 0.0738], ["O", "6i", 0.1767, 0.8233, 0.3326]], "relaxed_in": "r²SCAN", "starting_structure": "a calculated one from the Alexandria database"}, "ground_state": {"method": "r²SCAN", "program": "dft", "energy_above_hull_meV_per_atom": 0, "magnetic_order": "none"}, "notes_on_the_results": {"notes": ["Without the coupling, neither edge is a threefold level that lies clear of the other bands, so no split-off energy is given."]}, "run_times": {"this_property": ["r²SCAN+SOC single point with band energies (12 atoms, 48 k-points, with a search for the band edges over many further k-points): 12 s on 16 vCPUs (Intel Xeon)."]}}